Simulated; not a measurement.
{"formula": "Zr2FePtBi2", "space_group": "I-42d", "property": "electric field gradients and quadrupole couplings", "method": {"name": "r²SCAN", "program": "dft", "known_error": "In our tests on 74 crystals, 83 quadrupole couplings of various elements lay typically 10% from the measured ones, and within 25% four times in five, though small ones can be far off."}, "notes": ["The gradients are for atoms at rest. Vzz is the tensor's principal value of largest size. A coupling is the size of eQVzz/h, for the isotope's tabulated quadrupole moment Q (Stone, IAEA, INDC(NDS)-0833, 2021, and for Bi arXiv:2503.19488). The gradients are calculated with harder PAW data than usual, which can change the gradients at elements other than Bi by about a tenth.", "Spin–orbit coupling is left out, which can move the gradients at and beside Pt and Bi. In our tests it moved some heavy elements' by next to nothing, and Bi's in Bi₂Se₃ by over half.", "The remaining notes are on the crystal's structure and ground state.", "r²SCAN puts the magnetic metals Cr, Fe and Co too low in energy beside many of their compounds, so one that has been made can seem unstable, most of all where that element is among its competing phases."], "caution": "The crystal's structure or ground state is in some doubt; see the notes after the results.", "structure": {"cell": {"a": 6.374, "c": 12.62}, "sites": [["Zr", "8d", 0.2437, 0.25, 0.125], ["Fe", "4a", 0, 0, 0], ["Pt", "4b", 0, 0, 0.5], ["Bi", "8d", 0.7707, 0.25, 0.125]], "relaxed_in": "r²SCAN", "starting_structure": "a calculated one from the Open Quantum Materials Database"}, "values": {"sites": {"Zr": {"Vzz_1e21_V_per_m2": 0.55, "asymmetry": 0.41, "isotope": "91Zr", "quadrupole_coupling_size_MHz": 2.34, "highest_NQR_line_MHz": 0.682}, "Fe": {"Vzz_1e21_V_per_m2": 0.45, "asymmetry": 0.0}, "Pt": {"Vzz_1e21_V_per_m2": null}, "Bi": {"Vzz_1e21_V_per_m2": -20.9, "asymmetry": 0.73, "Vzz_axis": "at 33° to its shortest bond (to Fe)", "isotope": "209Bi", "quadrupole_coupling_size_MHz": 213, "highest_NQR_line_MHz": 33.9}}}, "ground_state": {"method": "r²SCAN", "program": "dft", "energy_above_hull_meV_per_atom": 71, "magnetic_order": "none"}, "notes_on_the_results": {"notes": ["In 10²¹ V/m², Vzz comes out as −0.22 (asymmetry 0.00) at Pt. That isn't given as a value, since it's what is left of large parts that cancel, on which our codes have disagreed.", "By Löwdin's projections, Bi's p orbital along the axis of Vzz holds 1.25 electrons, and the two across it 1.21 each on average. These counts move charge from anions to cations, so they compare only between sites with like neighbours, and to about 0.03 electron. In our tests an imbalance of under 0.2 electron followed the gradient poorly.", "The remaining notes are on the crystal's structure and ground state.", "Spin–orbit coupling narrows the gap in r²SCAN little, if at all. In our tests on such compounds of Pb, Bi or Po, that gap was typically 20 to 30% narrower than HSE06's, which may itself be too wide."]}, "run_times": {"this_property": ["r²SCAN single point with electric field gradients (12 atoms, 147 k-points, 800 eV cutoff): 53 s on 4 vCPUs (AMD EPYC).", "r²SCAN single point (12 atoms, 147 k-points): 28 s on 4 vCPUs (AMD EPYC).", "Together these used 5.4 vCPU-minutes."]}}